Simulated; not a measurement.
{"formula": "Ba3GeS5", "space_group": "Pnma", "property": "relaxed structure and ground state", "method": {"name": "BEEF-vdW", "program": "VASP 6.6.1", "in_general": "The crystal is relaxed with density functional theory in VASP, a plane-wave PAW code, using BEEF-vdW, a nonlocal van der Waals functional that was trained on molecules, solids and surfaces, with spin. DFT starts from a learned potential's guess (PET-MAD or PET-OMat) where that lies near the starting structure, and from the starting structure too where the guess goes far. A few collinear magnetic orders are tried wherever a moment survives, and the relaxation keeps the starting symmetry unless such an order lowers it. All this is at 0 K, for perfectly ordered crystals, without zero-point energy, spin–orbit coupling or a Hubbard U. VASP gives the energies, forces and stresses, and our own optimiser moves the atoms and the cell, with the stress corrected for the finite cutoff."}, "structure": {"cell": {"a": 12.235, "b": 9.653, "c": 8.795}, "sites": [["Ba", "4c", 0.0173, 0.25, 0.1153], ["Ba", "8d", 0.1845, 0.0187, 0.5782], ["Ge", "4c", 0.4022, 0.25, 0.8046], ["S", "4c", 0.2216, 0.25, 0.85], ["S", "4c", 0.2665, 0.25, 0.3182], ["S", "4c", 0.5, 0.25, 0.0167], ["S", "8d", 0.0555, 0.561, 0.1763]], "relaxed_in": "BEEF-vdW", "starting_structure": "a measured one from the Crystallography Open Database", "before_relaxation": {"space_group": "Pnma", "cell": {"a": 12.053, "b": 9.55, "c": 8.598}, "sites": [["Ba", "4c", 0.0215, 0.25, 0.1114], ["Ba", "8d", 0.1808, 0.0182, 0.5771], ["Ge", "4c", 0.4008, 0.25, 0.805], ["S", "4c", 0.2196, 0.25, 0.851], ["S", "4c", 0.2664, 0.25, 0.3186], ["S", "4c", 0.4972, 0.25, 0.0214], ["S", "8d", 0.0571, 0.5592, 0.1806]]}}, "values": {"volume_Å3_per_atom": 28.85, "density_g_per_cm3": 4.12, "formation_energy_eV_per_atom": -1.695, "band_gap_eV": 2.11, "least_direct_gap_eV": 2.19, "magnetic_order": "none"}, "measured": ["Measured at an unlisted temperature: a = 12.053 Å, b = 9.550 Å and c = 8.598 Å (Pan et al., Journal of Solid State Chemistry, 2014; COD 1562237). The relaxed volume is 5.0% larger. In the measured cell, the relaxed fractional coordinates put every atom within 0.07 Å of its measured place."], "notes_on_the_results": {"notes": ["Relaxed Ba₃GeS₅: space group Pnma, 36 atoms in the primitive cell, 28.85 Å³ per atom, 4.12 g/cm³", "Neighbours: Ba1 has 8 S at 3.08 to 3.53 Å [distorted BaS₈ triangular dodecahedron]. Ba2 has 9 S at 3.28 to 3.95 Å and 1 Ge at 3.69 Å. Ge has 4 S (2 at 2.21, 1 at 2.22 and 1 at 2.24 Å) [GeS₄ tetrahedron]. S1 and S3 have 1 Ge at 2.22 to 2.24 Å and 5 Ba at 3.24 to 3.48 Å. S2 has 6 Ba at 3.12 to 3.53 Å. S4 has 1 Ge at 2.21 Å and 5 Ba at 3.08 to 3.95 Å.", "Formation energy: −1.695 eV per atom, from bcc Ba (space group Im-3m), Ge (space group Fd-3m) and orthorhombic S₈ (space group Fddd).", "Magnetism: no moments survive from a start with parallel spins.", "Band gap (BEEF-vdW): 2.11 eV, indirect, from Γ to a point near k = (0, 0, 0.42). At their nearest, the two edges' k-points lie 0.30 Å⁻¹ apart. The least direct gap is 2.19 eV, at a point near k = (0, 0, 0.35). Here k is in the reciprocal axes of the conventional cell."]}, "run_times": {"this_calculation": ["The learned potential PET-MAD, first guess at the structure, which DFT may not use (36 atoms): 13 s on 4 vCPUs (AMD EPYC).", "VASP, BEEF-vdW single point, 2 runs (36 atoms): 4.2 min (4 k-points, spin-polarised, light settings) and 8.2 min (24 k-points) on 32 vCPUs (AMD EPYC).", "The learned potential PET-OMat, finite-difference Hessian to precondition DFT's relaxation (36 atoms): 11 s on 4 vCPUs (AMD EPYC).", "VASP, BEEF-vdW relaxation (36 atoms, 4 k-points, 4 steps): 7.4 min on 32 vCPUs (AMD EPYC).", "VASP, BEEF-vdW single point with band energies (36 atoms, 12 k-points, bands at 76 k-points): 20 min on 32 vCPUs (AMD EPYC).", "Together these used 21 vCPU-hours."]}}